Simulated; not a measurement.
{"formula": "C13H9N3O2", "space_group": "P2_1", "property": "electric field gradients and quadrupole couplings", "method": {"name": "r²SCAN+rVV10", "program": "dft", "known_error": "In our tests on 74 crystals, 83 quadrupole couplings of various elements lay typically 10% from the measured ones, and within 25% four times in five, though small ones can be far off."}, "notes": ["The gradients are for atoms at rest. Vzz is the tensor's principal value of largest size. A coupling is the size of eQVzz/h, for the isotope's tabulated quadrupole moment Q (Stone, IAEA, INDC(NDS)-0833, 2021). A site's number counts its element's sites in the structure's order.", "Our tests had no ²H, and no ¹⁴N in a molecule. Where water or a CH₃, NH₃ or NH₄ group turns, a measured coupling is an average, and can be far smaller."], "caution": "Some of these results are doubtful; see the notes after them.", "values": {"sites": {"C1": {"Vzz_1e21_V_per_m2": 2.69, "asymmetry": 0.31}, "C2": {"Vzz_1e21_V_per_m2": 1.95, "asymmetry": 0.42}, "C3": {"Vzz_1e21_V_per_m2": -2.8, "asymmetry": 0.09}, "C4": {"Vzz_1e21_V_per_m2": 3.39, "asymmetry": 0.05}, "C5": {"Vzz_1e21_V_per_m2": -2.57, "asymmetry": 0.21}, "C6": {"Vzz_1e21_V_per_m2": 1.96, "asymmetry": 0.83}, "C7": {"Vzz_1e21_V_per_m2": 2.94, "asymmetry": 0.2}, "C8": {"Vzz_1e21_V_per_m2": 2.83, "asymmetry": 0.08}, "C9": {"Vzz_1e21_V_per_m2": 2.47, "asymmetry": 0.46}, "C10": {"Vzz_1e21_V_per_m2": 2.69, "asymmetry": 0.89}, "C11": {"Vzz_1e21_V_per_m2": 2.73, "asymmetry": 0.07}, "C12": {"Vzz_1e21_V_per_m2": 3.27, "asymmetry": 0.35}, "C13": {"Vzz_1e21_V_per_m2": 3.07, "asymmetry": 0.04}, "H1": {"Vzz_1e21_V_per_m2": 2.84, "asymmetry": 0.05, "isotope": "2H", "quadrupole_coupling_size_MHz": 0.196, "highest_NQR_line_MHz": 0.15}, "H2": {"Vzz_1e21_V_per_m2": 2.87, "asymmetry": 0.07, "isotope": "2H", "quadrupole_coupling_size_MHz": 0.199, "highest_NQR_line_MHz": 0.152}, "H3": {"Vzz_1e21_V_per_m2": 2.88, "asymmetry": 0.04, "isotope": "2H", "quadrupole_coupling_size_MHz": 0.199, "highest_NQR_line_MHz": 0.151}, "H4": {"Vzz_1e21_V_per_m2": 2.88, "asymmetry": 0.07, "isotope": "2H", "quadrupole_coupling_size_MHz": 0.199, "highest_NQR_line_MHz": 0.153}, "H5": {"Vzz_1e21_V_per_m2": 2.79, "asymmetry": 0.07, "isotope": "2H", "quadrupole_coupling_size_MHz": 0.193, "highest_NQR_line_MHz": 0.148}, "H6": {"Vzz_1e21_V_per_m2": 2.86, "asymmetry": 0.06, "isotope": "2H", "quadrupole_coupling_size_MHz": 0.197, "highest_NQR_line_MHz": 0.151}, "H7": {"Vzz_1e21_V_per_m2": 2.87, "asymmetry": 0.06, "isotope": "2H", "quadrupole_coupling_size_MHz": 0.199, "highest_NQR_line_MHz": 0.152}, "H8": {"Vzz_1e21_V_per_m2": 2.76, "asymmetry": 0.07, "isotope": "2H", "quadrupole_coupling_size_MHz": 0.191, "highest_NQR_line_MHz": 0.146}, "H9": {"Vzz_1e21_V_per_m2": 2.86, "asymmetry": 0.06, "isotope": "2H", "quadrupole_coupling_size_MHz": 0.198, "highest_NQR_line_MHz": 0.151}, "O1": {"Vzz_1e21_V_per_m2": -22.0, "asymmetry": 0.66, "isotope": "17O", "quadrupole_coupling_size_MHz": 13.6, "highest_NQR_line_MHz": 3.81}, "O2": {"Vzz_1e21_V_per_m2": -22.4, "asymmetry": 0.63, "isotope": "17O", "quadrupole_coupling_size_MHz": 13.8, "highest_NQR_line_MHz": 3.9}, "N1": {"Vzz_1e21_V_per_m2": -8.8, "asymmetry": 0.3, "Vzz_axis": "at 89° to its shortest bond (to N)", "isotope": "14N", "quadrupole_coupling_size_MHz": 4.35, "highest_NQR_line_MHz": 3.6}, "N2": {"Vzz_1e21_V_per_m2": -9.89, "asymmetry": 0.64, "Vzz_axis": "at 34° to its shortest bond (to C)", "isotope": "14N", "quadrupole_coupling_size_MHz": 4.89, "highest_NQR_line_MHz": 4.45}, "N3": {"Vzz_1e21_V_per_m2": -2.21, "asymmetry": 0.21, "Vzz_axis": "at 62° to its shortest bond (to O)", "isotope": "14N", "quadrupole_coupling_size_MHz": 1.09, "highest_NQR_line_MHz": 0.877}}}, "structure": {"cell": {"a": 7.477, "b": 7.032, "c": 9.941, "beta": 103.02}, "sites": [["C", "2a", 0.0114, -0.0004, 0.01], ["C", "2a", 0.0281, 0.5874, 0.4214], ["C", "2a", 0.0601, 0.5, 0.3011], ["C", "2a", 0.048, 0.9683, 0.1514], ["C", "2a", 0.1423, 0.9586, 0.9344], ["C", "2a", 0.1623, 0.1318, 0.6115], ["C", "2a", 0.1736, 0.6176, 0.5354], ["C", "2a", 0.2194, 0.9032, 0.2214], ["C", "2a", 0.2333, 0.4325, 0.2936], ["C", "2a", 0.312, 0.8873, 0.0061], ["C", "2a", 0.3468, 0.5583, 0.5263], ["C", "2a", 0.353, 0.8643, 0.1485], ["C", "2a", 0.3752, 0.4658, 0.4073], ["H", "2a", 0.0588, 0.4976, 0.7936], ["H", "2a", 0.1187, 0.5598, 0.0422], ["H", "2a", 0.1522, 0.6873, 0.6276], ["H", "2a", 0.2427, 0.2008, 0.5479], ["H", "2a", 0.2586, 0.3606, 0.2034], ["H", "2a", 0.2485, 0.8797, 0.332], ["H", "2a", 0.4617, 0.5817, 0.6128], ["H", "2a", 0.4869, 0.8089, 0.1983], ["H", "2a", 0.512, 0.4194, 0.4032], ["O", "2a", 0.401, 0.7318, 0.8279], ["O", "2a", 0.3881, 0.3586, 0.0115], ["N", "2a", 0.1063, 1.0008, 0.7932], ["N", "2a", 0.2406, 0.0822, 0.7387], ["N", "2a", 0.4511, 0.8234, 0.9344]], "relaxed_in": "r²SCAN+rVV10", "starting_structure": "a measured one from the Crystallography Open Database"}, "ground_state": {"method": "r²SCAN+rVV10", "program": "dft", "energy_above_hull_meV_per_atom": 371, "magnetic_order": "none"}, "notes_on_the_results": {"notes": ["By Löwdin's projections, N1's p orbital along the axis of Vzz holds 1.53 electrons, and the two across it 1.13 each on average; N2's p orbital along the axis of Vzz holds 1.55 electrons, and the two across it 1.10 each on average; N3's p orbital along the axis of Vzz holds 1.13 electrons, and the two across it 1.06 each on average. These counts move charge from anions to cations, so they compare only between sites with like neighbours, and to about 0.03 electron. In our tests such counts followed large changes of a gradient, but not always those of about 10%.", "Where the asymmetry is near 1, Vzz's sign and axis say little.", "The remaining notes are on the crystal's structure and ground state.", "In our tests on crystals of molecules, so narrow a gap in r²SCAN+rVV10 was typically 25 to 40% narrower than HSE06's, which may itself be too narrow."]}, "run_times": {"this_property": ["r²SCAN+rVV10 single point with electric field gradients (54 atoms, 72 k-points): 37 s on 16 vCPUs (Intel Xeon).", "r²SCAN+rVV10 single point (54 atoms, 72 k-points): 40 s on 16 vCPUs (Intel Xeon).", "Together these used 21 vCPU-minutes."]}}